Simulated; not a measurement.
{"formula": "Li4Pa3Se8", "space_group": "R-3m", "property": "relaxed structure and formation energy", "method": {"name": "r²SCAN+rVV10", "program": "dft", "known_error": "On compounds of Pa to Cm in our tests, with or without rVV10, it missed over 50 measured formation enthalpies by 0.07 to 0.08 eV per atom and 147 volumes by 2.2% on average. Its competing phases and elements may have used any of our builds. Put on one zero, their energies agreed within 0.13 meV per atom in nine of ten, but about one magnetic run in fifty ended in another state."}, "notes": ["A learned potential took the relaxation's first steps, and DFT finished it. No distortion of lower symmetry was looked for, except any that an order of spins or orbitals brings, so the crystal may be unstable against one.", "The values with spin–orbit coupling rest on a further run, with no atom moved and the spins started along c. All the others leave it out. With Pa to Cm we haven't tested the coupling's effect on the formation energy against measurement, and it can differ much between functionals and between programs.", "The hull is built from a list of measured and predicted phases of these elements, in the same method. Most of those were relaxed by a learned potential and then loosely by DFT, which in a few left the potential's cell as it was.", "In our tests the cohesive energies of Th to Cm missed by up to 1 eV per atom.", "A label such as Li1 counts that element's sites, in the structure's order.", "The formation energy is relative to bcc Li, tetragonal Pa and trigonal Se.", "Our list of phases has no other structure of this formula, so none was compared.", "Few compounds of Pa have been made, so a missing competing phase is likelier than usual.", "A partly filled 5f shell has several states in r²SCAN, and a calculation can end in one that is up to 0.1 eV per atom above the lowest, with another gap and another ranking of the magnetic orders.", "The moments on protactinium are the spins alone, without the orbital moment, which opposes the spin and is usually as large or larger. The real moments on protactinium, and their order, may be quite different, or they may vanish.", "Protactinium has no stable isotope, so this crystal is radioactive.", "Its gap is called direct or indirect in the zone of the magnetic cell, which is twice as large as the crystal's primitive cell and folds its bands. r²SCAN puts the filled 5f levels of protactinium too high and the empty ones too low, so the real gap may be much wider than r²SCAN's.", "With spin–orbit coupling a gap in r²SCAN+rVV10 is usually too narrow, so it needn't be nearer the real one than the gap without.", "r²SCAN+rVV10 can choose the wrong magnetic order, or give one to a crystal that really has none."], "caution": "Some of these results are doubtful; see the notes after them.", "values": {"formation_energy_eV_per_atom": -1.485, "energy_above_hull_meV_per_atom": 71, "cohesive_energy_eV_per_atom": 4.73, "band_gap_eV": 0.65, "gap_is_direct": true, "least_direct_gap_eV": 0.65, "density_g_per_cm3": 5.62, "volume_Å3_per_atom": 26.63, "magnetic_order": "antiferromagnetic", "kind_of_order_is_decided_in_this_method": false, "net_moment_μB_per_formula_unit": 0.0, "formation_energy_with_spin_orbit_eV_per_atom": -1.485, "band_gap_with_spin_orbit_eV": 0.47, "dimensions_of_bonding": 3, "is_polar": false, "nearest_neighbours_Å": {"Li–Se": 2.48, "Li–Li": 2.69, "Pa–Se": 2.86}, "neighbours": {"Li1": "6 Se at 2.95 Å [LiSe₆ octahedron]", "Li2": "2 Li at 2.69 Å and 6 Se at 2.90 Å", "Li3": "4 Se (1 at 2.48 and 3 at 2.65 Å) and 1 Li at 2.69 Å [LiSe₄ tetrahedron, angles 104 to 114°]", "Pa": "6 Se (4 at 2.86 and 2 at 2.87 Å) [PaSe₆ octahedron]", "Se1": "1 Li at 2.48 Å and 3 Pa at 2.87 Å", "Se2": "3 Li (1 at 2.65, 1 at 2.90 and 1 at 2.95 Å) and 2 Pa at 2.86 Å"}, "lowest_mixture_of_other_formulas": [{"formula": "Li2PaSe3", "space_group": "Fddd", "share_of_atoms": 0.8, "formation_energy_eV_per_atom": -1.537, "structure_is_by_analogy": true}, {"formula": "PaSe2", "space_group": "Pnma", "share_of_atoms": 0.2, "formation_energy_eV_per_atom": -1.637, "structure_is_by_analogy": true}], "energy_above_that_mixture_meV_per_atom": 71}, "structure": {"cell": {"a": 8.251, "c": 20.322}, "sites": [["Li", "3a", 0, 0, 0], ["Li", "3b", 0, 0, 0.5], ["Li", "6c", 0, 0, 0.3675], ["Pa", "9d", 0.5, 0, 0.5], ["Se", "6c", 0, 0, 0.2456], ["Se", "18h", 0.1642, 0.8358, 0.0879]], "relaxed_in": "r²SCAN+rVV10", "before_relaxation": {"source": "a calculated one from the Alexandria database", "space_group": "R-3m", "cell": {"a": 8.208, "c": 20.707}, "sites": [["Li", "3a", 0, 0, 0], ["Li", "3b", 0, 0, 0.5], ["Li", "6c", 0, 0, 0.366], ["Pa", "9d", 0.5, 0, 0.5], ["Se", "6c", 0, 0, 0.2442], ["Se", "18h", 0.1644, 0.8356, 0.0887]]}}, "notes_on_the_results": {"notes": ["Through its 6 Se, Li1 shares edges with 6 Pa, and corners with 12 Li (Li–Se–Li 118 to 176°). Through its 6 Se, Li2 shares faces with 2 Li, edges with 6 Pa, and corners with 6 Li (Li–Se–Li 176°). Through its 4 Se, Li3 shares a face with 1 Li, and corners with 3 Li (Li–Se–Li 118°) and 9 Pa. Through its 6 Se, Pa shares edges with 4 Li and 4 Pa, and corners with 6 Li.", "The magnetic order is undecided, since the lowest states are too close to rank with confidence.", "The gap depends on the order: in r²SCAN+rVV10 and on the same k-points, another state, with a net moment of 1.0 μB per formula unit, has a gap that is 0.09 eV narrower.", "Spin–orbit coupling changes the gap by at most a third, and on average narrows the direct gaps by under a third of the least one, so the bands are taken not to be inverted by it. Its band edges weren't searched for again with spin–orbit coupling, so its gap with that may be too wide."]}, "run_times": {"relaxation_and_ground_state": ["The learned potential PET-MAD, first guess at the structure, which DFT may not use (15 atoms): 12 s on 4 vCPUs (AMD EPYC).", "r²SCAN+rVV10 single point, 5 runs (15 atoms): from 8 s (3×3×3 k-mesh, light settings) to 50 s (3×3×3 k-mesh, spin-polarised, light settings) on 4 vCPUs (Intel Xeon), summing to 2.2 min.", "r²SCAN+rVV10 single point, 6 runs (spin-polarised): from 14 s (15 atoms, 4×4×4 k-mesh, light settings) to 40 s (30 atoms, 32 k-points, light settings) on 16 vCPUs (Intel Xeon), summing to 2.2 min.", "r²SCAN+rVV10 relaxation, 6 runs (spin-polarised): from 21 s (15 atoms, 5×5×5 k-mesh, 2 steps) to 89 s (30 atoms, 24 k-points, 6 steps) on 16 vCPUs (Intel Xeon), summing to 5.6 min.", "r²SCAN+rVV10 single point with band energies, 3 runs (30 atoms, spin-polarised): from 57 s (18 k-points, bands at 13 k-points) to 5.1 min (64 k-points, bands at 84 k-points) on 16 vCPUs (Intel Xeon), summing to 10 min.", "r²SCAN+rVV10+SOC single point with band energies (30 atoms, 18 k-points, bands at 13 k-points): 3.7 min on 16 vCPUs (Intel Xeon).", "Together these used 5.9 vCPU-hours."]}}